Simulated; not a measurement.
{"formula": "Nb8Co2PdSb4", "space_group": "I-42m", "property": "Bader charges", "method": {"name": "r²SCAN, with Bader's analysis of the density", "program": "our DFT code", "known_error": "In our tests on over 100 crystals, our DFT code's and VASP's mean charges of an element differed by 0.01 e in the median, and by about 0.3 e at most, in perchlorates, where our DFT code's match a calculation with all the electrons."}, "notes": ["A Bader charge is not an oxidation state: in a salt it's usually smaller, and in an alloy it also counts how the atoms share the space.", "Our own script averages the atoms' charges, and gives any maximum of the density on a bond between two like atoms of a non-metal or metalloid to those atoms.", "Electrons between the atoms, as in an electride, count as an atom's unless the density has a maximum there.", "The values leave out spin–orbit coupling.", "The remaining notes are on the crystal's structure and ground state.", "r²SCAN puts the magnetic metals Cr, Fe and Co too low in energy beside many of their compounds, so one that has been made can seem unstable, most of all where that element is among its competing phases.", "r²SCAN can give a metal moments that are too large, or that the real one lacks, and can choose the wrong order."], "structure": {"cell": {"a": 10.512, "c": 4.937}, "sites": [["Nb", "16j", 0.0802, 0.2962, 0.242], ["Co", "4c", 0, 0.5, 0], ["Pd", "2a", 0, 0, 0], ["Sb", "8i", 0.1509, 0.1509, 0.7225]], "relaxed_in": "r²SCAN", "starting_structure": "a calculated one from the Materials Project"}, "values": {"mean_charges_e": {"Nb": 0.74, "Co": -0.98, "Pd": -0.53, "Sb": -0.86}, "mean_basin_volumes_Å3": {"Nb": 15.8, "Co": 13.7, "Pd": 20.4, "Sb": 24.5}}, "ground_state": {"method": "r²SCAN", "program": "our DFT code", "energy_above_hull_meV_per_atom": 63, "magnetic_order": "antiferromagnetic"}, "run_times": {"this_property": ["Our DFT code, r²SCAN single point with Bader charges, 2 runs (30 atoms, 180 k-points, spin-polarised): 5.3 to 6.3 min each on 16 vCPUs (Intel Xeon)."]}}